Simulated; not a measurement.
{"material": "amorphous SiO₂/largely crystalline HfO₂ with an oxide layer of 75% Li and 25% Th", "family": "dipole layers between amorphous silica and largely crystalline hafnia", "design": {"dopant": "Th", "codopant": "Li", "share": 75}, "added_cations_1e14_per_cm2": {"Li": 5.44, "Th": 1.81}, "method": "Learned potentials made this structure. NEP89 quenched the two films, and PET-MAD relaxed them, and then, with every mass set to 25 u, melted the middle of the stack at 5000 K, held it at 3200 K for 4.5 ps, cooled it to 1400 K in 9 ps and then to 100 K, and relaxed it. r²SCAN at 500 eV (PAW, Γ point, dipole correction) then relaxed it for up to 12 steps, towards 0.12 eV/Å. Atoms tagged 0 stayed where the potentials put them, and those tagged 2 moved as one body. The undoped stacks' and crystalline oxides' values were calculated beforehand in the DFT code, with the same PAW files. A threshold shift is the vacuum step of a blank, which is the same stack with a layer of HfO₂, less this stack's.", "check_against_measurements": "This method missed its check: for six elements, differences between mean shifts were 0.32 V off, where 0.25 was allowed and predicting no change gives 0.44. That supports a large change's direction, and not its size. The other quantities are unchecked. No measured shift was compared for Li. No measured shift was compared for Th.", "limits": "There is no silicon channel, gate metal or fixed charge, and the layer was put at the interface by hand. The potentials have no explicit long-range electrostatics. PET-MAD's energies favour large dipoles more than r²SCAN's do, so it probably exaggerates differences between layers. The slab's free faces can set its gap. The melt's height is fixed by an assumed volume for each oxide, which the added thickness mostly repeats.", "note": "This is one small glass. Its step scatters from glass to glass by 0.6 to 1.2 V, depending on the layer, so only the mean of many is a prediction. A state's shares are as the DFT code divides it among the atoms, and another division would give other shares.", "zero_of_the_shifts": "The blank only adds HfO₂ to HfO₂, which should shift nothing, yet its vacuum step lies 0.26 ± 0.05 V from that of the stack with no layer, for an unknown cause. So the zero of these shifts is unsure by about that much, and those from the blank were mostly more negative than the measured ones.", "threshold_shift_of_all_cells_V": {"mean": -0.895, "standard_error": 0.072, "cells": 128, "mean_from_the_stack_with_no_layer": -0.631}, "r2SCAN": {"vacuum_step_hafnia_less_silica_eV": -0.486, "slab_gap_eV": 4.274, "highest_filled_state_shares": {"O": 0.95, "Si": 0.0, "Hf": 0.05, "Li": 0.0, "Th": 0.0}, "lowest_empty_state_shares": {"O": 0.36, "Si": 0.01, "Hf": 0.56, "Li": 0.01, "Th": 0.06}, "threshold_shift_V": -1.063, "largest_force_left_eV_per_angstrom": 0.057, "dopants": {"Li": {"effective_coordination_number": 3.06, "oxygen_bond_angstrom": 1.983, "share_of_its_oxygens_on_Si": 0.39, "share_of_its_oxygens_on_Hf": 0.78}, "Th": {"effective_coordination_number": 6.19, "oxygen_bond_angstrom": 2.367, "share_of_its_oxygens_on_Si": 0.69, "share_of_its_oxygens_on_Hf": 0.54}}, "Si_O_Si_bridges": 39, "oxygens_on_one_Si": 18, "O_O_bonds": 0}, "structure_from_the_learned_potentials": {"cell_angstrom": [10.5, 10.5, 28.0], "elements": "O O Si O O O O O O O Si O O O Si Si O O Si Si O O Si Si O O Si O Si Si O Si Si Si Si Si O Si Si O Si O Si O O O O O Si O O O O O O Si O O O O O O O Si O O Si O O O O O Hf O O Hf O O O O O Hf Hf Hf O Hf O O O O Hf O O O Hf O O Hf Hf O O O O O O O Hf O O O Hf Hf Hf O O O O O O O O Hf O O O Hf Hf Hf O Hf O Hf O O Hf O O O O Hf Hf Hf O O Li Li O O O Li Li Li O Th Th O Li O O", "tags": "010111010010110100001001011111000111000000000101000011110111110111111000211212212211112222212211112211211212211121122121221121121222211211221221111111111111111", "positions_angstrom": [[8.918, 8.432, 8.391], [1.476, 8.788, 12.011], [9.775, 1.052, 7.157], [7.717, 1.446, 10.981], [7.828, 7.208, 10.708], [5.42, 0.208, 11.135], [4.837, 8.443, 7.989], [7.332, 9.562, 15.812], [6.283, 1.078, 8.605], [0.777, 1.049, 6.57], [5.137, 9.86, 12.495], [5.702, 6.305, 5.56], [0.537, 0.633, 11.197], [4.835, 6.434, 9.928], [7.134, 6.383, 6.433], [0.354, 0.509, 14.565], [3.78, 4.45, 5.305], [2.109, 9.531, 5.445], [1.842, 8.138, 6.286], [5.511, 2.351, 7.959], [9.612, 8.982, 10.927], [2.535, 3.349, 7.259], [4.111, 5.93, 5.956], [9.209, 4.325, 10.438], [6.579, 3.515, 7.736], [0.723, 2.48, 17.58], [0.268, 1.659, 9.996], [2.717, 4.5, 9.724], [0.14, 9.727, 11.876], [8.408, 8.49, 9.932], [4.159, 5.885, 7.58], [8.142, 3.76, 7.458], [2.794, 3.078, 8.828], [3.029, 5.641, 14.867], [5.301, 4.574, 13.106], [7.076, 0.701, 15.757], [8.94, 2.442, 6.858], [2.239, 0.499, 6.143], [9.228, 8.556, 6.8], [8.087, 7.658, 6.031], [5.133, 6.892, 8.423], [8.111, 5.044, 6.433], [3.501, 2.99, 5.994], [4.367, 2.756, 9.028], [4.866, 2.257, 6.485], [10.111, 2.963, 10.748], [2.849, 6.98, 5.637], [4.294, 4.735, 11.822], [3.508, 9.333, 8.318], [3.264, 0.193, 7.424], [6.653, 6.576, 7.975], [2.259, 8.384, 7.855], [7.254, 9.58, 9.829], [6.215, 3.3, 13.303], [6.258, 5.929, 13.191], [2.84, 8.389, 11.204], [0.204, 7.961, 6.343], [1.529, 5.433, 14.219], [7.874, 4.315, 11.383], [3.109, 2.275, 16.05], [4.054, 8.653, 12.187], [10.139, 10.047, 13.392], [8.663, 4.085, 8.969], [6.688, 0.539, 10.152], [3.164, 9.332, 9.91], [9.975, 5.601, 11.047], [3.652, 5.527, 10.577], [1.725, 2.068, 9.424], [4.185, 4.501, 14.367], [9.102, 10.183, 6.548], [2.8, 1.732, 5.212], [9.939, 0.973, 8.777], [10.282, 8.037, 22.361], [3.622, 7.096, 14.599], [4.444, 0.368, 13.54], [6.781, 2.789, 22.364], [1.356, 5.249, 19.084], [1.534, 4.082, 22.735], [3.281, 1.314, 20.974], [5.406, 0.285, 18.981], [10.28, 9.288, 20.778], [3.282, 2.787, 22.362], [7.034, 1.882, 18.787], [9.959, 0.68, 18.082], [0.111, 2.049, 14.235], [8.188, 6.16, 12.363], [8.532, 1.643, 22.788], [3.281, 6.564, 20.976], [6.783, 6.564, 20.975], [8.53, 9.332, 22.736], [8.532, 5.451, 21.263], [7.89, 1.212, 17.055], [10.282, 6.566, 20.972], [1.53, 1.641, 22.786], [2.531, 1.814, 18.088], [10.164, 4.723, 16.58], [9.941, 8.991, 17.871], [10.102, 4.183, 18.524], [3.282, 8.038, 22.363], [5.031, 1.641, 22.787], [1.242, 0.514, 19.096], [6.083, 7.924, 18.069], [10.281, 1.315, 20.975], [4.662, 9.202, 16.042], [5.073, 5.657, 19.129], [5.032, 6.891, 22.788], [6.781, 5.993, 18.004], [6.781, 9.287, 20.779], [10.281, 4.038, 20.781], [5.584, 1.44, 15.962], [9.209, 8.601, 16.073], [3.732, 0.451, 15.361], [6.783, 8.036, 22.363], [3.038, 7.613, 18.068], [5.737, 5.516, 16.343], [5.027, 4.082, 22.736], [8.528, 4.084, 22.738], [8.1, 6.973, 16.562], [6.782, 1.314, 20.976], [1.875, 10.406, 14.695], [8.534, 6.891, 22.788], [5.031, 0.201, 21.263], [8.556, 5.443, 19.007], [6.381, 3.471, 17.773], [3.281, 4.038, 20.778], [4.825, 3.564, 16.463], [10.13, 5.844, 14.984], [1.53, 0.202, 21.26], [3.744, 3.453, 18.18], [5.031, 5.452, 21.263], [5.031, 9.332, 22.736], [8.53, 0.203, 21.263], [6.781, 4.036, 20.78], [7.702, 1.176, 14.384], [4.421, 9.102, 18.057], [1.53, 9.332, 22.734], [8.365, 0.17, 19.22], [0.435, 7.675, 15.577], [3.282, 9.286, 20.778], [10.282, 2.788, 22.364], [3.206, 5.629, 18.414], [1.531, 5.452, 21.263], [1.53, 6.891, 22.788], [3.023, 5.161, 16.441], [0.872, 3.097, 15.694], [2.038, 8.381, 14.281], [10.117, 0.108, 15.99], [9.17, 4.71, 13.635], [3.093, 0.048, 17.375], [1.422, 8.37, 17.185], [10.143, 8.012, 19.441], [7.135, 9.256, 18.988], [8.738, 7.247, 14.021], [6.05, 7.636, 14.981], [8.36, 2.525, 12.887], [6.281, 9.0, 13.249], [1.099, 5.758, 11.853], [8.956, 2.569, 18.856], [2.61, 6.742, 11.048]]}, "structure_after_r2SCAN": {"cell_angstrom": [10.5, 10.5, 28.0], "elements": "O O Si O O O O O O O Si O O O Si Si O O Si Si O O Si Si O O Si O Si Si O Si Si Si Si Si O Si Si O Si O Si O O O O O Si O O O O O O Si O O O O O O O Si O O Si O O O O O Hf O O Hf O O O O O Hf Hf Hf O Hf O O O O Hf O O O Hf O O Hf Hf O O O O O O O Hf O O O Hf Hf Hf O O O O O O O O Hf O O O Hf Hf Hf O Hf O Hf O O Hf O O O O Hf Hf Hf O O Li Li O O O Li Li Li O Th Th O Li O O", "tags": "010111010010110100001001011111000111000000000101000011110111110111111000211212212211112222212211112211211212211121122121221121121222211211221221111111111111111", "positions_angstrom": [[8.918, 8.432, 8.391], [1.447, 8.802, 12.005], [9.775, 1.052, 7.157], [7.704, 1.455, 10.944], [7.731, 7.193, 10.637], [5.386, 0.214, 11.085], [4.837, 8.443, 7.989], [7.085, 9.586, 15.831], [6.283, 1.078, 8.605], [0.777, 1.049, 6.57], [5.085, 9.855, 12.435], [5.702, 6.305, 5.56], [0.502, 0.613, 11.172], [4.8, 6.444, 9.921], [7.134, 6.383, 6.433], [0.14, 0.49, 14.454], [3.78, 4.45, 5.305], [2.109, 9.531, 5.445], [1.842, 8.138, 6.286], [5.511, 2.351, 7.959], [9.614, 8.9, 10.87], [2.535, 3.349, 7.259], [4.111, 5.93, 5.956], [9.166, 4.322, 10.451], [6.579, 3.515, 7.736], [0.441, 2.476, 17.435], [0.255, 1.672, 9.997], [2.67, 4.529, 9.642], [0.089, 9.702, 11.821], [8.373, 8.468, 9.911], [4.159, 5.885, 7.58], [8.142, 3.76, 7.458], [2.794, 3.078, 8.828], [2.8, 5.649, 14.717], [5.144, 4.583, 13.052], [6.847, 0.713, 15.644], [8.94, 2.442, 6.858], [2.239, 0.499, 6.143], [9.228, 8.556, 6.8], [8.087, 7.658, 6.031], [5.133, 6.892, 8.423], [8.111, 5.044, 6.433], [3.501, 2.99, 5.994], [4.367, 2.756, 9.028], [4.866, 2.257, 6.485], [10.088, 2.97, 10.746], [2.849, 6.98, 5.637], [4.203, 4.687, 11.725], [3.508, 9.333, 8.318], [3.264, 0.193, 7.424], [6.653, 6.576, 7.975], [2.259, 8.384, 7.855], [7.248, 9.583, 9.818], [6.058, 3.327, 13.334], [6.075, 5.947, 13.13], [2.799, 8.39, 11.18], [0.204, 7.961, 6.343], [1.324, 5.473, 14.008], [7.781, 4.295, 11.324], [2.857, 2.285, 15.889], [4.061, 8.601, 12.109], [9.967, 10.006, 13.29], [8.663, 4.085, 8.969], [6.676, 0.537, 10.137], [3.114, 9.353, 9.896], [9.886, 5.608, 11.083], [3.581, 5.545, 10.519], [1.721, 2.076, 9.436], [3.948, 4.511, 14.232], [9.102, 10.183, 6.548], [2.8, 1.732, 5.212], [9.939, 0.973, 8.777], [9.986, 8.018, 22.162], [3.394, 7.106, 14.481], [4.293, 0.344, 13.428], [6.486, 2.77, 22.164], [1.064, 5.247, 18.904], [1.239, 4.063, 22.536], [2.986, 1.295, 20.775], [5.102, 0.268, 18.802], [9.984, 9.269, 20.578], [2.986, 2.769, 22.162], [6.782, 1.929, 18.62], [9.681, 0.687, 17.93], [-0.13, 2.029, 14.128], [8.013, 6.16, 12.312], [8.236, 1.624, 22.589], [2.986, 6.546, 20.777], [6.487, 6.545, 20.776], [8.234, 9.313, 22.536], [8.236, 5.433, 21.064], [7.7, 1.35, 16.861], [9.987, 6.547, 20.773], [1.235, 1.622, 22.587], [2.269, 1.819, 17.914], [9.931, 4.712, 16.426], [9.67, 8.987, 17.736], [9.833, 4.179, 18.361], [2.986, 8.019, 22.164], [4.735, 1.623, 22.588], [0.975, 0.507, 18.923], [5.748, 7.893, 17.87], [9.985, 1.296, 20.776], [4.39, 9.217, 15.89], [4.773, 5.647, 18.948], [4.736, 6.873, 22.588], [6.492, 5.948, 17.85], [6.485, 9.268, 20.58], [9.985, 4.02, 20.582], [5.35, 1.445, 15.875], [8.964, 8.585, 15.943], [3.508, 0.467, 15.213], [6.487, 8.018, 22.163], [2.741, 7.612, 17.908], [5.452, 5.528, 16.172], [4.732, 4.064, 22.537], [8.232, 4.065, 22.538], [7.812, 6.981, 16.414], [6.486, 1.296, 20.776], [1.665, 10.427, 14.554], [8.238, 6.872, 22.589], [4.736, 0.182, 21.063], [8.286, 5.444, 18.826], [6.145, 3.547, 17.609], [2.986, 4.019, 20.578], [4.578, 3.566, 16.302], [9.955, 5.866, 14.866], [1.234, 0.183, 21.061], [3.49, 3.45, 18.01], [4.736, 5.433, 21.064], [4.735, 9.313, 22.537], [8.234, 0.184, 21.063], [6.485, 4.018, 20.58], [7.425, 1.062, 14.214], [4.117, 9.104, 17.899], [1.234, 9.313, 22.534], [8.046, 0.174, 19.008], [0.243, 7.683, 15.515], [2.986, 9.267, 20.579], [9.986, 2.769, 22.164], [2.91, 5.637, 18.242], [1.235, 5.433, 21.064], [1.234, 6.873, 22.588], [2.731, 5.155, 16.275], [0.593, 3.106, 15.576], [1.793, 8.366, 14.285], [9.898, 0.087, 15.863], [8.947, 4.702, 13.601], [2.787, 0.04, 17.2], [1.126, 8.452, 17.134], [9.797, 7.961, 19.268], [6.8, 9.285, 18.757], [8.63, 7.266, 13.907], [5.779, 7.656, 14.922], [8.204, 2.539, 12.881], [6.232, 9.028, 13.21], [1.01, 5.798, 11.927], [8.671, 2.582, 18.753], [2.542, 6.752, 10.996]]}, "run_times": ["melt and quench of 2 cells with the learned potential PET-MAD, 64 runs (159 atoms): 2,558 to 6,768 s each on 4 vCPUs (AMD EPYC, Intel Xeon).", "r²SCAN relaxation, 128 runs (159 atoms): 116 to 1,027 s each on 16 vCPUs (AMD EPYC, Intel Xeon).", "HSE06 single point, 4 runs (159 atoms): 545 to 753 s each on 16 vCPUs (Intel Xeon)."]}